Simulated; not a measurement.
{"material": "Pm-3m PrHg(111) on Pm-3m TaIr₃(111)", "family": "joints between two conductors", "design": {"substrate": "TaIr3", "film": "PrHg", "fit": 1}, "method": "One abrupt interface between two stoichiometric slabs in vacuum, at 0 K, with the film strained to the substrate. Indices are on the axes of each space group's standard setting. Each crystal was relaxed beforehand in r²SCAN+rVV10 in VASP. The learned potential PET-MAD ranked its faces and endings, and with D3 chose the arrangement, and but for magnetic metals and some other magnets set the film's thinning and inner displacements and each slab's far face, which DFT holds as they are. r²SCAN+rVV10 in our DFT code (PAW, 480 eV, dipole correction) relaxed up to 6 Å on each side of the interface, and the same atoms of each slab alone, for up to three pairs of endings. The values are those of the pair with the highest work of separation less the cost of its two cuts, which is the potential's less what the bare slabs gain in DFT.", "check_against_measurements": {"summary": "The works were compared with published values for 30 pairs. The 6 pairs of solid elements, whose values rest on estimated surface energies, were 0.27 J/m² off (root mean square), but the 24 of a metal on a carbide, nitride or boride, mostly measured as liquid drops and then raised by 28% (the median by which the solid metals' calculated surface energies exceed their liquids' measured surface tensions), were 1.3 J/m² too high on average, and their differences hardly beat predicting none (1.15 against 1.26 J/m²). The work functions of 41 faces, nearly all of elements, were 0.31 eV off, and 0.11 eV too low on average. Works between other compounds, and the distance, are unchecked. About a fifth of the library was added after this comparison: most of its magnets, ordered alloys and semimetals, every crystal of over 24 atoms, and those with Pr, Nd or a noble gas.", "properties": {"work of separation": {"bar": "missed, with an error in a change of 1.18 J/m², against a bar of 0.45 and 1.44 for predicting no change", "least_change_taken_as_resolved": "1.45 J/m²"}, "contact potential": {"bar": "missed, with an error in a change of 0.41 eV, against a bar of 0.30 and 0.82 for predicting no change", "least_change_taken_as_resolved": "0.45 eV"}}}, "warnings": ["The 4f electrons of Pr are held in the core, as for a trivalent atom, by pslibrary's PAW files with an added f projector that was set by agreement with VASP.", "Nothing tests how far the two crystals would react in time, or whether this interface could be grown. Other faces, endings or oxygen contents can give very different values."], "substrate": {"formula": "TaIr3", "space_group": "Pm-3m", "lattice_lengths_A": [3.886, 3.886, 3.886], "face": "(111)", "cells_in_the_ending": 1, "outer_planes_before_relaxing": "TaIr₃, TaIr₃ at 2.2 Å", "on_the_relaxed_bare_face": "each element's outermost atom lies at a depth of 0.0 Å for Ir and 0.0 Å for Ta", "bare_work_function_eV": 5.44}, "film": {"formula": "PrHg", "space_group": "Pm-3m", "lattice_lengths_A": [3.825, 3.825, 3.825], "face": "(111)", "cells_in_the_ending": 1, "outer_planes_before_relaxing": "Hg, Pr at 1.1 Å, Hg at 2.2 Å", "on_the_relaxed_bare_face": "each element's outermost atom lies at a depth of 0.0 Å for Hg and 0.9 Å for Pr", "note": "The lattice lengths are the unstrained crystal's, and the bare levels the strained film's.", "bare_work_function_eV": 3.59}, "fit": "1 cell of PrHg(111) on 1 of TaIr₃(111), with [01-1] along [10-1], in 26.2 Å² and 36 atoms; the film is strained by +1.6% and +1.6% in the plane and −1.1% along its normal", "values": {"work_of_separation_J_per_m2": 3.22, "shortest_distance_across_A": 2.81, "contact_potential_eV": -1.85}, "standard_errors": {"work_of_separation_J_per_m2": 0.08, "contact_potential_eV": 0.46, "shortest_distance_across_A": 0.11}, "definitions": {"work_of_separation_J_per_m2": "The energy to part the interface into two relaxed slabs, with the film still strained.", "shortest_distance_across_A": "The shortest distance between an atom of the substrate and one of the film.", "contact_potential_eV": "The film's work function less the substrate's, on the bare faces that join.", "standard_errors": "Rough allowances for tied endings, a field in a slab, charge in r²SCAN's bands or a semimetal's gap on the k-mesh. They aren't statistical, and leave out the method's own error."}, "search": ["the learned potential PET-MAD, with D3's dispersion, relaxed 32 placings of 2 pairs of endings, and has a work of separation of 3.26 J/m² for this one", "TaIr₃ ends, before relaxing and in one cell of its face, in TaIr₃, TaIr₃ at 2.2 Å", "PrHg ends, before relaxing and in one cell of its face, in Hg, Pr at 1.1 Å, Hg at 2.2 Å", "the potential has no spin, and was given La in place of Pr"], "other_endings": ["in the same DFT with PrHg ending in Pr, Hg at 1.1 Å, Pr at 2.2 Å, which ranks 0.14 J/m² behind: contact potential −2.77 eV and work of separation 3.07 J/m², with a bare work function of 2.67 eV for PrHg and Pr–Ir nearest across (its joined cell's furthest atom, of Pr, moved 0.79 Å; less sure, for a slab that may have changed form)", "another pair of endings ties with the first, in this ranking or in the potential's alone, so its values could have come first"], "bonding": "shortest distance across 2.81 Å (Hg–Ir, the film's atom first); contacts within 1.17 times their covalent radii and 0.7 Å of both atoms' shortest: Hg–Ir 11.5 per nm² at 2.81 Å, Pr–Ir 11.5 per nm² at 3.02 Å", "structure": {"cell_A": [[5.496, 0.0, 0.0], [-2.748, 4.759, 0.0], [0.0, 0.0, 38.4]], "symbols": "Ta Ir Ir Ir Ta Ir Ir Ir Ta Ir Ir Ir Ta Ir Ir Ir Ta Ir Ir Ir Ta Ir Ir Ir Pr Hg Pr Hg Pr Hg Pr Hg Pr Hg Pr Hg", "substrate_atoms": 24, "positions_from_the_learned_potential_A": [[2.75, 1.58, 6.61], [-1.36, 3.95, 6.57], [0.0, 1.61, 6.57], [1.36, 3.95, 6.57], [-0.0, 3.17, 8.7], [4.12, 0.79, 8.77], [2.75, 3.17, 8.77], [1.37, 0.79, 8.77], [2.75, 4.76, 11.02], [1.37, 2.38, 11.02], [0.0, 4.76, 11.02], [4.12, 2.38, 11.02], [2.75, 1.59, 13.21], [-1.37, 3.96, 13.26], [0.0, 1.59, 13.26], [1.37, 3.97, 13.26], [-0.0, 3.17, 15.55], [4.13, 0.79, 15.51], [2.75, 3.18, 15.51], [1.37, 0.79, 15.51], [2.75, 4.76, 17.7], [1.37, 2.38, 17.74], [0.0, 4.76, 17.74], [4.12, 2.38, 17.74], [-2.73, 4.75, 31.83], [2.76, 1.58, 31.05], [0.01, 3.17, 29.75], [0.01, 0.0, 28.66], [2.75, 1.59, 27.49], [0.01, 3.18, 26.36], [0.01, 0.0, 25.27], [2.75, 1.59, 24.12], [0.0, 3.17, 23.12], [5.49, 0.0, 21.84], [2.75, 1.58, 20.24], [0.0, 3.17, 20.06]], "relaxed_positions_A": [[2.75, 1.58, 6.61], [-1.36, 3.95, 6.57], [0.0, 1.61, 6.57], [1.36, 3.95, 6.57], [-0.0, 3.17, 8.7], [4.12, 0.79, 8.77], [2.75, 3.17, 8.77], [1.37, 0.79, 8.77], [2.75, 4.76, 11.02], [1.37, 2.38, 11.02], [0.0, 4.76, 11.02], [4.12, 2.38, 11.02], [2.75, 1.59, 13.23], [-1.37, 3.96, 13.27], [0.0, 1.59, 13.27], [1.37, 3.96, 13.27], [0.0, 3.17, 15.54], [4.13, 0.79, 15.5], [2.75, 3.18, 15.51], [1.37, 0.79, 15.51], [2.76, 4.76, 17.69], [1.37, 2.38, 17.72], [0.0, 4.75, 17.72], [4.13, 2.38, 17.72], [-2.71, 4.73, 31.75], [2.78, 1.56, 30.97], [0.03, 3.15, 29.67], [0.02, -0.01, 28.58], [2.77, 1.57, 27.41], [0.02, 3.16, 26.28], [0.02, -0.01, 25.18], [2.75, 1.58, 24.1], [0.02, 3.16, 23.08], [5.52, -0.01, 21.86], [2.75, 1.59, 20.29], [-0.0, 3.17, 20.04]], "largest_force_eV_per_A": 0.014}, "run_times": ["structure search with the learned potential PET-MAD and D3 (36 atoms): 108 s on 16 vCPUs (Intel Xeon).", "r²SCAN+rVV10 relaxation of a slab in our DFT code, 5 runs (12 to 36 atoms): 36 to 180 s each on 16 vCPUs (AMD EPYC, Intel Xeon).", "r²SCAN+rVV10 single point of a slab in our DFT code, 5 runs (12 to 36 atoms): 35 to 96 s each on 16 vCPUs (AMD EPYC, Intel Xeon)."]}